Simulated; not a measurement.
{"formula": "Ti2Ru3Al", "space_group": "P4/mmm", "property": "optical response and colour of a metal", "method": {"name": "r²SCAN", "program": "dft", "known_error": "In our tests on 21 metals, its reflectance near 633 nm missed the measured one by 4 percentage points in the median, but by 19 to 28 in copper, TiN and AuAl₂, and in an earlier test by 38 in VN."}, "notes": ["The spectrum is that of independent particles, without local fields or spin–orbit coupling. The free electrons' damping isn't calculated, but taken as 0.1 eV. The transitions between bands are smeared by 0.1 eV, and their lifetimes, which would smooth peaks and dips, are left out.", "A reflectance is a flat surface's at normal incidence, and the colour is that of its mirror reflection in daylight. They and ε are means over polarisations. The film is free-standing and has that mean ε, and the sunlight is AM1.5G. The sphere is far smaller than the wavelength, and a value for a range is a mean over photon energy.", "The lowest plasmon is taken as the first energy at which ε₁ rises through zero with an ε₂ under 2, or under 5 if that zero is sharp. The strongest peak of energy loss can lie far higher. Over 8 eV ε₁ often grazes zero, so the plasmon can be many eV wide, and another zero could have counted. Its energy hasn't been tested against measurement."], "structure": {"cell": {"a": 3.048, "c": 9.062}, "sites": [["Ti", "2g", 0, 0, 0.1721], ["Ru", "1c", 0.5, 0.5, 0], ["Ru", "2h", 0.5, 0.5, 0.335], ["Al", "1b", 0, 0, 0.5]], "relaxed_in": "r²SCAN", "starting_structure": "a calculated one from the Alexandria database"}, "values": {"unscreened_plasma_energy_of_free_electrons_eV": 4.95, "least_unscreened_plasma_energy_over_polarisations_eV": 4.74, "polarisation_of_plasmon_and_onset": "none, as they are those of the mean ε", "lowest_plasmon_eV": 16.13, "interband_onset_eV": null, "reflectance_percent": {"450 nm": 59, "550 nm": 55, "633 nm": 52, "650 nm": 52}, "permittivity_at_633_nm": {"ε1": 21, "ε2": 24}, "interband_ε2": {"0.5 eV": 21, "0.75 eV": 9.2, "1 eV": 8.4, "1.25 eV": 5.4, "1.5 eV": 13, "2 eV": 23, "3 eV": 29, "5 eV": 13}, "colour_CIELAB": {"L*": 79, "a*": -1, "b*": -3, "C*": 3}, "sunlight_absorbed_by_an_opaque_piece_percent": 46, "daylight_through_a_10_nm_film_percent": 14, "width_of_hyperbolic_range_eV": 0.0, "absorption_of_a_small_sphere_in_water_um2_per_um3": {"400 to 700 nm": 6.6, "700 to 1350 nm": 4.6}, "mean_interband_ε2_from_800_to_2500_nm": 9.7}, "ground_state": {"method": "r²SCAN", "program": "dft", "energy_above_hull_meV_per_atom": 11, "magnetic_order": "none"}, "notes_on_the_results": {"notes": ["The free electrons' plasma energy is 4.95 eV (5.0 across c and 4.7 along c). The mean ε₁ first rises through zero at 1.05 eV, but with an ε₂ of 9.4 that is too damped to count as a plasmon. The lowest zero that is sharp, or has little loss, is the plasmon at 16.13 eV.", "Up to 8 eV, the mean ε₂ of the transitions between bands has a local peak of 33 at 2.7 eV. It is already over 1 at 0.3 eV, the lowest energy that is looked at, so no onset is given. A clear window, in which it stays under 1 just above the plasmon, is looked for only where the plasmon lies under 5 eV.", "Between 0.5 and 5 eV, a small sphere of it in water absorbs with its most prominent peak at 1.04 eV, where its cross-section for each volume is 10 μm² per μm³ and ε is −1.7 + 10i for the polarisation that absorbs most. By 5 eV that cross-section has risen further, to 40. The sphere's plasmon needs ε₁ near −3.5 and a small ε₂.", "From 3.35 eV to 3.63 eV, ε₁ is negative for one polarisation and positive for another, and that is the widest of several such stretches. But to count as hyperbolic it has to be larger in size than ε₂ in both, and no such range is 0.05 eV wide. Within that stretch it comes nearest at 3.52 eV, where ε is −3.5 + 23i across c and 1.7 + 24i along c."]}, "run_times": {"this_property": ["r²SCAN single point with independent-particle optics (6 atoms, 726 k-points, 363-point k-mesh for the optics, 90 bands, k·p interpolation between the k-points): 46 s on 4 vCPUs (AMD EPYC)."]}}